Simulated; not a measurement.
{"formula": "BiVS2", "space_group": "P-1", "property": "relaxed structure and formation energy", "method": {"name": "r²SCAN", "program": "our DFT code", "known_error": "On magnetic metals in our tests, it missed measured formation enthalpies by 0.08 eV per atom and volumes by 2% on average. Its competing phases and elements may have used any of our builds. Put on one zero, their energies agreed within 0.13 meV per atom in nine of ten, but about one magnetic run in fifty ended in another state."}, "notes": ["A learned potential took the relaxation's first steps, and DFT finished it. No distortion of lower symmetry was looked for, except any that an order of spins or orbitals brings, so the crystal may be unstable against one.", "The values with spin–orbit coupling rest on a further run, with no atom moved and the spins started along c. All the others leave it out. In our tests on six compounds, our DFT code and VASP differed by 0.01 eV per atom on average in the coupling's effect on the formation energy.", "The hull is built from a list of measured and predicted phases of these elements, in the same method. Most of those were relaxed by a learned potential and then loosely by DFT, which in a few left the potential's cell as it was.", "In our tests the cohesive energies of 22 transition metals missed by 0.4 eV per atom on average, and a compound carries its elements' errors in proportion.", "Without spin–orbit coupling, which lowers free atoms of Tl, Pb, Bi and Po, the cohesive energy is too high.", "The states at the Fermi level are averaged over about 0.1 eV.", "A label such as S1 counts that element's sites, in the structure's order.", "Our list of phases has no other structure of this formula, so none was compared.", "Without a U, r²SCAN can turn an insulating sulfide or selenide with moments into a metal, as r²SCAN did GaV₄S₈ in our tests, though most such metals had no gap in HSE06 either.", "r²SCAN can give a metal moments that are too large, or that the real one lacks, and can choose the wrong order."], "values": {"formation_energy_eV_per_atom": -0.826, "energy_above_hull_meV_per_atom": 53, "cohesive_energy_eV_per_atom": 4.04, "band_gap_eV": 0.0, "states_at_fermi_level_per_eV_per_atom": 0.27, "unenhanced_sommerfeld_coefficient_mJ_per_K2_per_mol_of_atoms": 0.64, "density_g_per_cm3": 6.17, "volume_Å3_per_atom": 21.81, "magnetic_order": "antiferromagnetic", "kind_of_order_is_decided_in_this_method": true, "net_moment_μB_per_formula_unit": 0.0, "formation_energy_with_spin_orbit_eV_per_atom": -0.809, "band_gap_with_spin_orbit_eV": 0.0, "states_at_fermi_level_with_spin_orbit_per_eV_per_atom": 0.27, "dimensions_of_bonding": 3, "is_polar": false, "nearest_neighbours_Å": {"V–S": 2.39, "Bi–S": 2.77}, "neighbours": {"Bi": "2 S at 2.77 and 2.86 Å (171° apart) and 4 Bi (1 at 3.30, 1 at 3.34 and 2 at 3.42 Å)", "V": "6 S at 2.39 to 2.48 Å [VS₆ octahedron, angles 83 to 93°]", "S1": "3 V (1 at 2.42, 1 at 2.43 and 1 at 2.48 Å) and 1 Bi at 2.77 Å", "S2": "3 V (1 at 2.39, 1 at 2.40 and 1 at 2.43 Å) and 1 Bi at 2.86 Å"}, "shortest_distances_of_other_pairs_Å": {"V–V": 3.37}, "lowest_mixture_of_other_formulas": [{"formula": "V3S4", "space_group": "C2/m", "share_of_atoms": 0.583, "formation_energy_eV_per_atom": -1.304, "structure_is_from": "the Materials Project"}, {"formula": "Bi2S3", "space_group": "Pnma", "share_of_atoms": 0.278, "formation_energy_eV_per_atom": -0.427, "structure_is_from": "the Materials Project"}, {"formula": "Bi", "share_of_atoms": 0.139}], "energy_above_that_mixture_meV_per_atom": 53}, "structure": {"cell": {"a": 3.418, "b": 6.144, "c": 8.475, "alpha": 78.71, "beta": 88.47, "gamma": 89.93}, "sites": [["Bi", "2i", 0.1832, 0.2544, 0.4893], ["V", "2i", 0.2523, 0.7625, 0.0021], ["S", "2i", 0.2339, 0.375, 0.1565], ["S", "2i", 0.2563, 0.1299, 0.8304]], "relaxed_in": "r²SCAN", "before_relaxation": {"source": "a calculated one from the Alexandria database", "space_group": "P-1", "cell": {"a": 3.315, "b": 5.868, "c": 8.66, "alpha": 78.99, "beta": 87, "gamma": 89.76}, "sites": [["Bi", "2i", 0.1917, 0.2609, 0.4612], ["V", "2i", 0.25, 0.8023, 0.005], ["S", "2i", 0.2277, 0.3791, 0.1391], ["S", "2i", 0.2727, 0.1377, 0.8161]]}}, "notes_on_the_results": {"notes": ["Through its 6 S, V shares edges with 6 V. That count leaves out Bi.", "The formation energy is relative to rhombohedral Bi, bcc V and orthorhombic S₈.", "Its electrons could fill whole bands, but these overlap the next by at least 0.88 eV."]}, "run_times": {"relaxation_and_ground_state": ["The learned potential PET-OMat, first guess at the structure, which DFT may not use (8 atoms): 8 s on 4 vCPUs (AMD EPYC).", "Our DFT code, r²SCAN single point (8 atoms, 60 k-points, spin-polarised): 15 s on 4 vCPUs (AMD EPYC).", "Our DFT code, r²SCAN single point, 39 runs: from 7 s (8 atoms, 288 k-points, light settings) to 1.8 min (16 atoms, 360 k-points, spin-polarised) on 16 vCPUs (AMD EPYC), summing to 15 min.", "Our DFT code, r²SCAN relaxation, 17 runs (spin-polarised): from 37 s (8 atoms, 280 k-points, 7 steps) to 2.0 min (16 atoms, 360 k-points, 9 steps) on 16 vCPUs (AMD EPYC), summing to 19 min.", "Our DFT code, r²SCAN single point with band energies (16 atoms, 288 k-points, bands at 334 k-points, spin-polarised): 82 s on 16 vCPUs (AMD EPYC).", "Our DFT code, r²SCAN single point with density of states (16 atoms, 72 k-points, 576-point k-mesh for the density of states, spin-polarised): 24 s on 16 vCPUs (AMD EPYC).", "Our DFT code, r²SCAN+SOC single point with density of states (16 atoms, 72 k-points, 576-point k-mesh for the density of states): 12 min on 16 vCPUs (AMD EPYC).", "Together these used 13 vCPU-hours."]}}